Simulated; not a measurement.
{"formula": "MnCo2Ga3", "space_group": "P4/mmm", "property": "Raman spectrum", "method": {"name": "harmonic modes at Γ, from force constants by displacements in r²SCAN", "program": "The DFT code, with our own scripts for the modes and their symmetries", "known_error": "In our tests on 8 metals, half of 23 measured Raman lines were met within 2.1%, but three were 13 to 15% off."}, "notes": ["The lines' areas aren't calculated.", "Scattering by magnons is left out.", "The k-points can move a metal's low modes far: in our tests a denser mesh raised one by half in one metal, and made a large imaginary one real in another.", "The remaining notes are on the crystal's structure and ground state.", "r²SCAN puts the magnetic metals Cr, Fe and Co too low in energy beside many of their compounds, so one that has been made can seem unstable, most of all where that element is among its competing phases.", "r²SCAN can give a metal moments that are too large, or that the real one lacks, and can choose the wrong order."], "caution": "Some of these results are doubtful; see the notes after them.", "values": {"lines_allowed_by_symmetry": 4, "strongest_line_cm-1": null, "strongest_line_percent_of_area": null, "strongest_line_efficiency_1e-9_per_cm_per_sr": null, "total_efficiency_1e-9_per_cm_per_sr": null, "lines": [{"frequency_cm-1": 109, "symmetry": "Eg", "kinetic_energy_and_motion": "Ga 65%, Co 35%"}, {"frequency_cm-1": 148, "symmetry": "A1g", "kinetic_energy_and_motion": "Ga 65%, Co 35%"}, {"frequency_cm-1": 198, "symmetry": "Eg", "kinetic_energy_and_motion": "Co 65%, Ga 35%"}, {"frequency_cm-1": 240, "symmetry": "A1g", "kinetic_energy_and_motion": "Co 65%, Ga 35%"}], "optical_modes_by_where_symmetry_allows_them": {"Raman": "2A1g + 2Eg", "infrared": "3A2u + 3Eu"}}, "structure": {"cell": {"a": 2.803, "c": 9.469}, "sites": [["Mn", "1a", 0, 0, 0], ["Co", "2g", 0, 0, 0.346], ["Ga", "1d", 0.5, 0.5, 0.5], ["Ga", "2h", 0.5, 0.5, 0.1894]], "relaxed_in": "r²SCAN", "starting_structure": "a calculated one from the Alexandria database"}, "ground_state": {"method": "r²SCAN", "program": "dft", "energy_above_hull_meV_per_atom": 51, "magnetic_order": "antiferromagnetic"}, "notes_on_the_results": {"notes": ["In r²SCAN the crystal has no gap, so any laser would be in resonance.", "A separate calculation of its harmonic spectrum, by frozen waves, found no imaginary mode at its own wavevectors."]}, "run_times": {"this_property": ["r²SCAN finite-difference Γ-point phonons with their ground state (12 atoms, 676 k-points, spin-polarised): 21 min on 16 vCPUs (Intel Xeon)."]}}